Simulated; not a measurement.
{"material": "amorphous Zr₀.₉Al₀.₁O₁.₆₇N₀.₁₉ on GaN", "family": "amorphous insulators on GaN and silicon carbide", "design": {"channel": "GaN", "host": "Zr", "guest": "Al", "share": 0.1, "nitrogen": 0.1}, "what": "one periodic stack of amorphous Zr₀.₉Al₀.₁O₁.₆₇N₀.₁₉ and GaN(0001), with two interfaces", "formula": "Al4Ga120Zr34H18N128O71", "method": "Quenched from the melt with the learned potential PET-MAD, and partly relaxed in r²SCAN with the channel's inner planes held. The barriers use this stack's line-up, HSE06 edges for the channel, and dielectric-dependent PBE0 edges for the vibrating glass. The channel is two mirrored halves, whose backs are capped with hydrogen and face each other across a gap.", "check_against_measurements": {"summary": "Barriers for holes were compared with 18 photoemission values from three groups, mostly of simple oxides on GaN. A change of insulator within one group's values was 0.63 eV off, against 1.03 eV for predicting no change, but among the metal oxides alone it was hardly better than predicting no change. Barriers for electrons failed the same check (1.6 eV off, no better than no change), and oxynitrides, the interface's own dipole and the other properties are unchecked.", "properties": {"barrier for holes": {"bar": "missed, with an error in a change of 0.63 eV, where 0.5 was allowed and predicting no change gives 1.03", "least_change_taken_as_resolved": "0.65 eV"}}, "failed": {"barrier for electrons": "an error in a change of 1.63 eV, against a bar of 0.50 and 1.60 for predicting no change"}}, "known_limit": "Against 12 measured cases on GaN and SiC, ten of this method's conduction edges were within about 0.8 eV, as often high as low. MgO's was about 3 eV too low, and that of an oxide of Al and Ti 1.5 eV too high. So a change in the barrier for electrons between insulators was no better than predicting none.", "caveats": ["By our own rule, a cell is partly crystallised if its cations' strongest Bragg peak is over half a perfect crystal's. Glassy ones have 0.15 to 0.4 of it, and some lie between.", "The hybrid's gaps of these glasses can miss those of real films by about 2 eV either way. Silica's is 9.9 eV against a measured 8.9 (Afanas'ev and Stesmans, 2000), and MgO's barriers on GaN are 2.3 eV for holes and 0.1 for electrons, against a measured 1.2 and 2.8 (Supardan and colleagues, 2019)."], "against_photoemission": "This very pair wasn't compared. In the check's ZrO₂ on GaN, the insulator's conduction edge over the channel's valence edge is 0.32 eV below one group's measured value, and the barrier for holes is 0.75 eV above one group's measured value. Nitrogen moves the valence edge, and this design may miss by another amount.", "quench_ps": 13.8, "partly_crystallised": false, "strongest_bragg_peak_of_the_cations": 0.288, "barriers_ev": {"electrons": 1.354, "holes": 0.308}, "r2scan_gap_at_one_k_point_ev": 2.128, "largest_force_left_ev_angstrom": 0.086, "structure_from_learned_potential": {"lattice_angstrom": [[9.567, 5.524, 0.0], [-9.567, 5.524, 0.0], [0.0, 0.0, 44.511]], "sites_fractional": [["Ga", 0.9954, 0.4958, 0.6255], ["Ga", 0.1636, 0.8331, 0.6297], ["Ga", 0.9925, 0.9922, 0.6326], ["Ga", 0.1624, 0.3316, 0.6315], ["Ga", 0.328, 0.6665, 0.6316], ["Ga", 0.3335, 0.1664, 0.6304], ["Ga", 0.4948, 0.4966, 0.6328], ["Ga", 0.6628, 0.8285, 0.6314], ["Ga", 0.4985, 1.0, 0.6306], ["Ga", 0.6662, 0.3362, 0.6279], ["Ga", 0.8347, 0.6665, 0.6271], ["Ga", 0.8317, 0.1634, 0.6296], ["N", 0.1646, 0.6662, 0.6156], ["N", 0.3336, 0.0007, 0.616], ["N", 0.1619, 0.1625, 0.6182], ["N", 0.3281, 0.4995, 0.617], ["N", 0.4977, 0.8323, 0.6172], ["N", 0.4975, 0.3343, 0.6156], ["N", 0.6621, 0.6631, 0.6167], ["N", 0.8282, 0.9947, 0.6163], ["N", 0.6653, 0.166, 0.6163], ["N", 0.8298, 0.4991, 0.613], ["N", 0.0004, 0.8344, 0.6148], ["N", 0.9983, 0.3272, 0.6147], ["Ga", 0.1676, 0.6674, 0.5717], ["Ga", 0.3337, 0.0005, 0.5721], ["Ga", 0.1656, 0.1658, 0.5731], ["Ga", 0.3326, 0.4999, 0.5728], ["Ga", 0.4999, 0.8331, 0.5726], ["Ga", 0.4994, 0.334, 0.572], ["Ga", 0.6652, 0.6659, 0.5724], ["Ga", 0.8328, 0.9988, 0.5724], ["Ga", 0.6666, 0.1663, 0.572], ["Ga", 0.8325, 0.4999, 0.5703], ["Ga", 0.0007, 0.8343, 0.5716], ["Ga", 0.0003, 0.3317, 0.5714], ["N", 0.0, 0.5, 0.5576], ["N", 0.1667, 0.8333, 0.5576], ["N", 0.0, 0.0, 0.5576], ["N", 0.1667, 0.3333, 0.5576], ["N", 0.3333, 0.6667, 0.5576], ["N", 0.3333, 0.1667, 0.5576], ["N", 0.5, 0.5, 0.5576], ["N", 0.6667, 0.8333, 0.5576], ["N", 0.5, 0.0, 0.5576], ["N", 0.6667, 0.3333, 0.5576], ["N", 0.8333, 0.6667, 0.5576], ["N", 0.8333, 0.1667, 0.5576], ["Ga", 0.0, 0.5, 0.5136], ["Ga", 0.1667, 0.8333, 0.5136], ["Ga", 0.0, 0.0, 0.5136], ["Ga", 0.1667, 0.3333, 0.5136], ["Ga", 0.3333, 0.6667, 0.5136], ["Ga", 0.3333, 0.1667, 0.5136], ["Ga", 0.5, 0.5, 0.5136], ["Ga", 0.6667, 0.8333, 0.5136], ["Ga", 0.5, 0.0, 0.5136], ["Ga", 0.6667, 0.3333, 0.5136], ["Ga", 0.8333, 0.6667, 0.5136], ["Ga", 0.8333, 0.1667, 0.5136], ["N", 0.1667, 0.6667, 0.4993], ["N", 0.3333, 1.0, 0.4993], ["N", 0.1667, 0.1667, 0.4993], ["N", 0.3333, 0.5, 0.4993], ["N", 0.5, 0.8333, 0.4993], ["N", 0.5, 0.3333, 0.4993], ["N", 0.6667, 0.6667, 0.4993], ["N", 0.8333, 1.0, 0.4993], ["N", 0.6667, 0.1667, 0.4993], ["N", 0.8333, 0.5, 0.4993], ["N", 0.0, 0.8333, 0.4993], ["N", 1.0, 0.3333, 0.4993], ["Ga", 0.1667, 0.6667, 0.4553], ["Ga", 0.3333, 1.0, 0.4553], ["Ga", 0.1667, 0.1667, 0.4553], ["Ga", 0.3333, 0.5, 0.4553], ["Ga", 0.5, 0.8333, 0.4553], ["Ga", 0.5, 0.3333, 0.4553], ["Ga", 0.6667, 0.6667, 0.4553], ["Ga", 0.8333, 1.0, 0.4553], ["Ga", 0.6667, 0.1667, 0.4553], ["Ga", 0.8333, 0.5, 0.4553], ["Ga", 0.0, 0.8333, 0.4553], ["Ga", 1.0, 0.3333, 0.4553], ["N", 0.0, 0.5, 0.4409], ["N", 0.1667, 0.8333, 0.4409], ["N", 0.0, 0.0, 0.4409], ["N", 0.1667, 0.3333, 0.4409], ["N", 0.3333, 0.6667, 0.4409], ["N", 0.3333, 0.1667, 0.4409], ["N", 0.5, 0.5, 0.4409], ["N", 0.6667, 0.8333, 0.4409], ["N", 0.5, 0.0, 0.4409], ["N", 0.6667, 0.3333, 0.4409], ["N", 0.8333, 0.6667, 0.4409], ["N", 0.8333, 0.1667, 0.4409], ["Ga", 0.0, 0.5, 0.397], ["Ga", 0.1667, 0.8333, 0.397], ["Ga", 0.0, 0.0, 0.397], ["Ga", 0.1667, 0.3333, 0.397], ["Ga", 0.3333, 0.6667, 0.397], ["Ga", 0.3333, 0.1667, 0.397], ["Ga", 0.5, 0.5, 0.397], ["Ga", 0.6667, 0.8333, 0.397], ["Ga", 0.5, 0.0, 0.397], ["Ga", 0.6667, 0.3333, 0.397], ["Ga", 0.8333, 0.6667, 0.397], ["Ga", 0.8333, 0.1667, 0.397], ["N", 0.1667, 0.6667, 0.3826], ["N", 0.3333, 1.0, 0.3826], ["N", 0.1667, 0.1667, 0.3826], ["N", 0.3333, 0.5, 0.3826], ["N", 0.5, 0.8333, 0.3826], ["N", 0.5, 0.3333, 0.3826], ["N", 0.6667, 0.6667, 0.3826], ["N", 0.8333, 1.0, 0.3826], ["N", 0.6667, 0.1667, 0.3826], ["N", 0.8333, 0.5, 0.3826], ["N", 0.0, 0.8333, 0.3826], ["N", 1.0, 0.3333, 0.3826], ["H", 0.3333, 1.0, 0.3597], ["H", 0.1667, 0.1667, 0.3597], ["H", 0.3333, 0.5, 0.3597], ["H", 0.5, 0.8333, 0.3597], ["H", 0.6667, 0.6667, 0.3597], ["H", 0.6667, 0.1667, 0.3597], ["H", 0.8333, 0.5, 0.3597], ["H", 0.0, 0.8333, 0.3597], ["H", 1.0, 0.3333, 0.3597], ["Ga", 0.0113, 0.5058, 0.0012], ["Ga", 0.1758, 0.8385, 0.9976], ["Ga", 0.0057, 0.0062, 0.0075], ["Ga", 0.1815, 0.3474, 0.9994], ["Ga", 0.3391, 0.6765, 0.9974], ["Ga", 0.3463, 0.172, 0.9982], ["Ga", 0.5108, 0.5143, 0.9982], ["Ga", 0.6784, 0.8382, 0.0016], ["Ga", 0.5107, 0.0043, 0.9999], ["Ga", 0.6742, 0.3404, 0.9994], ["Ga", 0.8404, 0.6706, 0.0007], ["Ga", 0.8448, 0.1783, 0.0038], ["N", 0.1732, 0.6741, 0.0145], ["N", 0.3418, 0.0037, 0.0137], ["N", 0.177, 0.1742, 0.0123], ["N", 0.3445, 0.5119, 0.0142], ["N", 0.5098, 0.8382, 0.014], ["N", 0.5082, 0.3442, 0.013], ["N", 0.6768, 0.6723, 0.0155], ["N", 0.8411, 0.0085, 0.0168], ["N", 0.6737, 0.1745, 0.0148], ["N", 0.8414, 0.504, 0.0144], ["N", 0.0083, 0.8392, 0.0137], ["N", 0.014, 0.3419, 0.0158], ["Ga", 0.1682, 0.6679, 0.058], ["Ga", 0.3342, 1.0, 0.0576], ["Ga", 0.1704, 0.1701, 0.0584], ["Ga", 0.3357, 0.5027, 0.0577], ["Ga", 0.5003, 0.8333, 0.0579], ["Ga", 0.5016, 0.3357, 0.0574], ["Ga", 0.6671, 0.6664, 0.0587], ["Ga", 0.8326, 0.0003, 0.0602], ["Ga", 0.6664, 0.1676, 0.0586], ["Ga", 0.8341, 0.4998, 0.0583], ["Ga", 0.0013, 0.832, 0.0587], ["Ga", 0.0027, 0.3353, 0.0591], ["N", 0.0, 0.5, 0.0727], ["N", 0.1667, 0.8333, 0.0727], ["N", 0.0, 0.0, 0.0727], ["N", 0.1667, 0.3333, 0.0727], ["N", 0.3333, 0.6667, 0.0727], ["N", 0.3333, 0.1667, 0.0727], ["N", 0.5, 0.5, 0.0727], ["N", 0.6667, 0.8333, 0.0727], ["N", 0.5, 0.0, 0.0727], ["N", 0.6667, 0.3333, 0.0727], ["N", 0.8333, 0.6667, 0.0727], ["N", 0.8333, 0.1667, 0.0727], ["Ga", 0.0, 0.5, 0.1167], ["Ga", 0.1667, 0.8333, 0.1167], ["Ga", 0.0, 0.0, 0.1167], ["Ga", 0.1667, 0.3333, 0.1167], ["Ga", 0.3333, 0.6667, 0.1167], ["Ga", 0.3333, 0.1667, 0.1167], ["Ga", 0.5, 0.5, 0.1167], ["Ga", 0.6667, 0.8333, 0.1167], ["Ga", 0.5, 0.0, 0.1167], ["Ga", 0.6667, 0.3333, 0.1167], ["Ga", 0.8333, 0.6667, 0.1167], ["Ga", 0.8333, 0.1667, 0.1167], ["N", 0.1667, 0.6667, 0.1311], ["N", 0.3333, 1.0, 0.1311], ["N", 0.1667, 0.1667, 0.1311], ["N", 0.3333, 0.5, 0.1311], ["N", 0.5, 0.8333, 0.1311], ["N", 0.5, 0.3333, 0.1311], ["N", 0.6667, 0.6667, 0.1311], ["N", 0.8333, 1.0, 0.1311], ["N", 0.6667, 0.1667, 0.1311], ["N", 0.8333, 0.5, 0.1311], ["N", 0.0, 0.8333, 0.1311], ["N", 1.0, 0.3333, 0.1311], ["Ga", 0.1667, 0.6667, 0.175], ["Ga", 0.3333, 1.0, 0.175], ["Ga", 0.1667, 0.1667, 0.175], ["Ga", 0.3333, 0.5, 0.175], ["Ga", 0.5, 0.8333, 0.175], ["Ga", 0.5, 0.3333, 0.175], ["Ga", 0.6667, 0.6667, 0.175], ["Ga", 0.8333, 1.0, 0.175], ["Ga", 0.6667, 0.1667, 0.175], ["Ga", 0.8333, 0.5, 0.175], ["Ga", 0.0, 0.8333, 0.175], ["Ga", 1.0, 0.3333, 0.175], ["N", 0.0, 0.5, 0.1894], ["N", 0.1667, 0.8333, 0.1894], ["N", 0.0, 0.0, 0.1894], ["N", 0.1667, 0.3333, 0.1894], ["N", 0.3333, 0.6667, 0.1894], ["N", 0.3333, 0.1667, 0.1894], ["N", 0.5, 0.5, 0.1894], ["N", 0.6667, 0.8333, 0.1894], ["N", 0.5, 0.0, 0.1894], ["N", 0.6667, 0.3333, 0.1894], ["N", 0.8333, 0.6667, 0.1894], ["N", 0.8333, 0.1667, 0.1894], ["Ga", 0.0, 0.5, 0.2334], ["Ga", 0.1667, 0.8333, 0.2334], ["Ga", 0.0, 0.0, 0.2334], ["Ga", 0.1667, 0.3333, 0.2334], ["Ga", 0.3333, 0.6667, 0.2334], ["Ga", 0.3333, 0.1667, 0.2334], ["Ga", 0.5, 0.5, 0.2334], ["Ga", 0.6667, 0.8333, 0.2334], ["Ga", 0.5, 0.0, 0.2334], ["Ga", 0.6667, 0.3333, 0.2334], ["Ga", 0.8333, 0.6667, 0.2334], ["Ga", 0.8333, 0.1667, 0.2334], ["N", 0.1667, 0.6667, 0.2478], ["N", 0.3333, 1.0, 0.2478], ["N", 0.1667, 0.1667, 0.2478], ["N", 0.3333, 0.5, 0.2478], ["N", 0.5, 0.8333, 0.2478], ["N", 0.5, 0.3333, 0.2478], ["N", 0.6667, 0.6667, 0.2478], ["N", 0.8333, 1.0, 0.2478], ["N", 0.6667, 0.1667, 0.2478], ["N", 0.8333, 0.5, 0.2478], ["N", 0.0, 0.8333, 0.2478], ["N", 1.0, 0.3333, 0.2478], ["H", 0.3333, 1.0, 0.2707], ["H", 0.1667, 0.1667, 0.2707], ["H", 0.3333, 0.5, 0.2707], ["H", 0.5, 0.8333, 0.2707], ["H", 0.6667, 0.6667, 0.2707], ["H", 0.6667, 0.1667, 0.2707], ["H", 0.8333, 0.5, 0.2707], ["H", 0.0, 0.8333, 0.2707], ["H", 1.0, 0.3333, 0.2707], ["O", 0.6703, 0.125, 0.9064], ["Zr", 0.5247, 0.1649, 0.9322], ["Zr", 0.7272, 0.7122, 0.9296], ["O", 0.8335, 0.1494, 0.6716], ["Zr", 0.8561, 0.4967, 0.9339], ["O", 0.0057, 0.484, 0.9595], ["O", 0.3903, 0.1738, 0.959], ["Zr", 0.45, 0.4544, 0.8158], ["O", 0.6486, 0.8114, 0.6747], ["O", 0.4833, 0.3083, 0.7252], ["O", 0.6424, 0.4797, 0.8296], ["O", 0.1637, 0.5149, 0.7811], ["Al", 0.3326, 0.6948, 0.8319], ["N", 0.3371, 0.6962, 0.9556], ["Zr", 0.2109, 0.3745, 0.8598], ["N", 0.4564, 0.4915, 0.6743], ["O", 0.96, 0.8109, 0.7318], ["Zr", 0.9863, 0.4632, 0.8067], ["O", 0.3896, 0.7205, 0.8989], ["O", 0.3335, 0.6935, 0.6742], ["O", 0.0004, 0.2401, 0.8543], ["O", 0.2061, 0.3815, 0.9581], ["Zr", 0.9812, 0.0351, 0.878], ["Zr", 0.3704, 0.5649, 0.9312], ["O", 0.6678, 0.0125, 0.7879], ["N", 0.7001, 0.1807, 0.7217], ["Zr", 0.6864, 0.9988, 0.7024], ["Zr", 0.9895, 0.9939, 0.7536], ["O", 0.7497, 0.5471, 0.7176], ["O", 0.4042, 0.3431, 0.7765], ["N", 0.818, 0.8748, 0.7887], ["Zr", 0.0266, 0.3289, 0.9327], ["O", 0.4067, 0.5898, 0.844], ["O", 0.2341, 0.3596, 0.8136], ["O", 0.6773, 0.8577, 0.9094], ["O", 0.1734, 0.7282, 0.7327], ["Zr", 0.4577, 0.6417, 0.6996], ["O", 0.1308, 0.9394, 0.8731], ["O", 0.2509, 0.7997, 0.8221], ["O", 0.3509, 0.4746, 0.7305], ["O", 0.1827, 0.8445, 0.6703], ["Al", 0.0293, 0.5239, 0.8748], ["O", 0.5557, 0.02, 0.9586], ["O", 0.7794, 0.0053, 0.857], ["O", 0.8828, 0.2527, 0.802], ["O", 0.1969, 0.172, 0.7363], ["O", 0.3662, 0.0364, 0.7218], ["Zr", 0.5897, 0.5028, 0.7486], ["Zr", 0.8728, 0.0644, 0.8137], ["O", 0.1438, 0.3239, 0.6746], ["Zr", 0.3504, 0.1254, 0.7614], ["O", 0.1958, 0.4429, 0.9024], ["N", 0.3439, 0.08, 0.8336], ["Zr", 0.57, 0.7775, 0.8713], ["Zr", 0.8212, 0.7885, 0.6984], ["O", 0.5334, 0.2877, 0.8957], ["O", 0.6446, 0.1608, 0.8419], ["O", 0.4814, 0.8603, 0.8453], ["Zr", 0.1907, 0.3456, 0.7663], ["Zr", 0.9683, 0.327, 0.6966], ["O", 0.1807, 0.8352, 0.9568], ["Zr", 0.3085, 0.8486, 0.6997], ["Al", 0.8294, 0.4999, 0.6854], ["N", 0.9198, 0.3915, 0.9036], ["Zr", 0.7846, 0.6931, 0.814], ["O", 0.5689, 0.6213, 0.7876], ["Zr", 0.7293, 0.0228, 0.9362], ["Zr", 0.1416, 0.914, 0.8248], ["O", 0.0403, 0.6712, 0.7877], ["Zr", 0.3079, 0.31, 0.6976], ["Zr", 0.5391, 0.1924, 0.6981], ["O", 0.1585, 0.5474, 0.8467], ["O", 0.675, 0.3504, 0.67], ["O", 0.0473, 0.3164, 0.7345], ["O", 0.768, 0.5911, 0.7737], ["N", 0.7982, 0.5909, 0.9], ["O", 0.8915, 0.4326, 0.8478], ["O", 0.9506, 0.732, 0.8423], ["O", 0.9526, 0.459, 0.6647], ["O", 0.4209, 0.7433, 0.7913], ["Zr", 0.8027, 0.2162, 0.87], ["O", 0.3719, 0.9563, 0.7761], ["O", 0.5547, 0.2029, 0.7808], ["Zr", 0.2511, 0.7457, 0.7746], ["O", 0.0297, 0.1549, 0.7811], ["O", 0.8379, 0.6545, 0.9593], ["O", 0.9341, 0.4824, 0.7153], ["O", 0.0859, 0.6845, 0.8961], ["O", 0.8742, 0.1826, 0.9631], ["O", 0.8461, 0.6533, 0.6681], ["Zr", 0.6233, 0.8208, 0.7676], ["Zr", 0.7287, 0.2135, 0.7678], ["N", 0.8096, 0.9585, 0.729], ["O", 0.8547, 0.4226, 0.7712], ["O", 0.9467, 0.9403, 0.672], ["O", 0.5052, 0.0094, 0.6737], ["O", 0.5459, 0.5918, 0.9006], ["O", 0.6232, 0.6864, 0.7302], ["O", 0.534, 0.5687, 0.9577], ["O", 0.3691, 0.0057, 0.9064], ["O", 0.6915, 0.3421, 0.9564], ["O", 0.3599, 0.1895, 0.6719], ["Al", 0.9755, 0.759, 0.8836], ["O", 0.5007, 0.8419, 0.7249], ["Zr", 0.3295, 0.1348, 0.8757], ["Zr", 0.9353, 0.6142, 0.7465], ["Zr", 0.618, 0.4827, 0.8752], ["O", 0.1803, 0.1924, 0.8849], ["O", 0.913, 0.8588, 0.9044], ["O", 0.0093, 0.0081, 0.8334], ["O", 0.7425, 0.8659, 0.9625], ["Zr", 0.2762, 0.8005, 0.9237], ["O", 0.9186, 0.1348, 0.9105], ["Zr", 0.4832, 0.0166, 0.8183], ["O", 0.1519, 0.9869, 0.7808], ["O", 0.6897, 0.7115, 0.8509], ["O", 0.399, 0.3581, 0.8584]]}, "structure_after_r2scan": {"lattice_angstrom": [[9.567, 5.524, 0.0], [-9.567, 5.524, 0.0], [0.0, 0.0, 44.511]], "sites_fractional": [["Ga", 0.9922, 0.4936, 0.6262], ["Ga", 0.1604, 0.8301, 0.6296], ["Ga", 0.9884, 0.9884, 0.6326], ["Ga", 0.1578, 0.3282, 0.6313], ["Ga", 0.3243, 0.6633, 0.6313], ["Ga", 0.3293, 0.1633, 0.6304], ["Ga", 0.4899, 0.4928, 0.6331], ["Ga", 0.6591, 0.8251, 0.6314], ["Ga", 0.4945, 0.9967, 0.6307], ["Ga", 0.6625, 0.3322, 0.628], ["Ga", 0.8309, 0.6631, 0.6274], ["Ga", 0.8273, 0.1597, 0.6296], ["N", 0.1612, 0.6632, 0.6155], ["N", 0.3302, 0.9979, 0.6159], ["N", 0.158, 0.1593, 0.618], ["N", 0.3242, 0.4965, 0.6168], ["N", 0.4943, 0.8294, 0.6171], ["N", 0.4942, 0.3311, 0.6157], ["N", 0.6586, 0.6599, 0.6167], ["N", 0.8248, 0.9917, 0.6163], ["N", 0.6615, 0.1627, 0.6161], ["N", 0.8266, 0.496, 0.6132], ["N", 0.9967, 0.8309, 0.6149], ["N", 0.9939, 0.3247, 0.6149], ["Ga", 0.1671, 0.667, 0.5718], ["Ga", 0.3334, 0.0003, 0.5722], ["Ga", 0.1651, 0.1654, 0.5731], ["Ga", 0.3322, 0.4997, 0.5728], ["Ga", 0.4996, 0.8329, 0.5727], ["Ga", 0.4991, 0.3339, 0.5722], ["Ga", 0.6647, 0.6655, 0.5726], ["Ga", 0.8325, 0.9985, 0.5725], ["Ga", 0.6661, 0.166, 0.5721], ["Ga", 0.8323, 0.4997, 0.5705], ["Ga", 0.0001, 0.8338, 0.5717], ["Ga", 0.9998, 0.3316, 0.5716], ["N", 0.0, 0.5, 0.5576], ["N", 0.1667, 0.8333, 0.5576], ["N", 0.0, 0.0, 0.5576], ["N", 0.1667, 0.3333, 0.5576], ["N", 0.3333, 0.6667, 0.5576], ["N", 0.3333, 0.1667, 0.5576], ["N", 0.5, 0.5, 0.5576], ["N", 0.6667, 0.8333, 0.5576], ["N", 0.5, 0.0, 0.5576], ["N", 0.6667, 0.3333, 0.5576], ["N", 0.8333, 0.6667, 0.5576], ["N", 0.8333, 0.1667, 0.5576], ["Ga", 0.0, 0.5, 0.5136], ["Ga", 0.1667, 0.8333, 0.5136], ["Ga", 0.0, 0.0, 0.5136], ["Ga", 0.1667, 0.3333, 0.5136], ["Ga", 0.3333, 0.6667, 0.5136], ["Ga", 0.3333, 0.1667, 0.5136], ["Ga", 0.5, 0.5, 0.5136], ["Ga", 0.6667, 0.8333, 0.5136], ["Ga", 0.5, 0.0, 0.5136], ["Ga", 0.6667, 0.3333, 0.5136], ["Ga", 0.8333, 0.6667, 0.5136], ["Ga", 0.8333, 0.1667, 0.5136], ["N", 0.1667, 0.6667, 0.4993], ["N", 0.3333, 1.0, 0.4993], ["N", 0.1667, 0.1667, 0.4993], ["N", 0.3333, 0.5, 0.4993], ["N", 0.5, 0.8333, 0.4993], ["N", 0.5, 0.3333, 0.4993], ["N", 0.6667, 0.6667, 0.4993], ["N", 0.8333, 1.0, 0.4993], ["N", 0.6667, 0.1667, 0.4993], ["N", 0.8333, 0.5, 0.4993], ["N", 0.0, 0.8333, 0.4993], ["N", 1.0, 0.3333, 0.4993], ["Ga", 0.1667, 0.6667, 0.4553], ["Ga", 0.3333, 1.0, 0.4553], ["Ga", 0.1667, 0.1667, 0.4553], ["Ga", 0.3333, 0.5, 0.4553], ["Ga", 0.5, 0.8333, 0.4553], ["Ga", 0.5, 0.3333, 0.4553], ["Ga", 0.6667, 0.6667, 0.4553], ["Ga", 0.8333, 1.0, 0.4553], ["Ga", 0.6667, 0.1667, 0.4553], ["Ga", 0.8333, 0.5, 0.4553], ["Ga", 0.0, 0.8333, 0.4553], ["Ga", 1.0, 0.3333, 0.4553], ["N", 0.0, 0.5, 0.4409], ["N", 0.1667, 0.8333, 0.4409], ["N", 0.0, 0.0, 0.4409], ["N", 0.1667, 0.3333, 0.4409], ["N", 0.3333, 0.6667, 0.4409], ["N", 0.3333, 0.1667, 0.4409], ["N", 0.5, 0.5, 0.4409], ["N", 0.6667, 0.8333, 0.4409], ["N", 0.5, 0.0, 0.4409], ["N", 0.6667, 0.3333, 0.4409], ["N", 0.8333, 0.6667, 0.4409], ["N", 0.8333, 0.1667, 0.4409], ["Ga", 0.0, 0.5, 0.397], ["Ga", 0.1667, 0.8333, 0.397], ["Ga", 0.0, 0.0, 0.397], ["Ga", 0.1667, 0.3333, 0.397], ["Ga", 0.3333, 0.6667, 0.397], ["Ga", 0.3333, 0.1667, 0.397], ["Ga", 0.5, 0.5, 0.397], ["Ga", 0.6667, 0.8333, 0.397], ["Ga", 0.5, 0.0, 0.397], ["Ga", 0.6667, 0.3333, 0.397], ["Ga", 0.8333, 0.6667, 0.397], ["Ga", 0.8333, 0.1667, 0.397], ["N", 0.1667, 0.6667, 0.3826], ["N", 0.3333, 1.0, 0.3826], ["N", 0.1667, 0.1667, 0.3826], ["N", 0.3333, 0.5, 0.3826], ["N", 0.5, 0.8333, 0.3826], ["N", 0.5, 0.3333, 0.3826], ["N", 0.6667, 0.6667, 0.3826], ["N", 0.8333, 1.0, 0.3826], ["N", 0.6667, 0.1667, 0.3826], ["N", 0.8333, 0.5, 0.3826], ["N", 0.0, 0.8333, 0.3826], ["N", 1.0, 0.3333, 0.3826], ["H", 0.3333, 1.0, 0.3597], ["H", 0.1667, 0.1667, 0.3597], ["H", 0.3333, 0.5, 0.3597], ["H", 0.5, 0.8333, 0.3597], ["H", 0.6667, 0.6667, 0.3597], ["H", 0.6667, 0.1667, 0.3597], ["H", 0.8333, 0.5, 0.3597], ["H", 0.0, 0.8333, 0.3597], ["H", 1.0, 0.3333, 0.3597], ["Ga", 0.0082, 0.5037, 0.0006], ["Ga", 0.1727, 0.8359, 0.9977], ["Ga", 0.0026, 0.0037, 0.0068], ["Ga", 0.1778, 0.3445, 0.9993], ["Ga", 0.3359, 0.6741, 0.9971], ["Ga", 0.3429, 0.1697, 0.9983], ["Ga", 0.5074, 0.5121, 0.9984], ["Ga", 0.6764, 0.8363, 0.0016], ["Ga", 0.5076, 0.002, 0.0001], ["Ga", 0.671, 0.3375, 0.9991], ["Ga", 0.8372, 0.6682, 0.0004], ["Ga", 0.8415, 0.1757, 0.0038], ["N", 0.1702, 0.6715, 0.0145], ["N", 0.3391, 0.0015, 0.0138], ["N", 0.1741, 0.1718, 0.0126], ["N", 0.3411, 0.5092, 0.0141], ["N", 0.5075, 0.836, 0.014], ["N", 0.5058, 0.3421, 0.013], ["N", 0.6743, 0.6704, 0.0155], ["N", 0.839, 0.0068, 0.0169], ["N", 0.6711, 0.1726, 0.0149], ["N", 0.8385, 0.5016, 0.0142], ["N", 0.0053, 0.837, 0.0137], ["N", 0.011, 0.34, 0.0156], ["Ga", 0.1677, 0.6674, 0.0578], ["Ga", 0.3339, 0.9997, 0.0576], ["Ga", 0.1698, 0.1697, 0.0582], ["Ga", 0.3351, 0.5024, 0.0576], ["Ga", 0.4999, 0.8329, 0.0578], ["Ga", 0.5014, 0.3355, 0.0573], ["Ga", 0.6669, 0.6662, 0.0585], ["Ga", 0.8325, 0.0003, 0.06], ["Ga", 0.6662, 0.1675, 0.0585], ["Ga", 0.8338, 0.4995, 0.058], ["Ga", 0.0009, 0.8318, 0.0585], ["Ga", 0.0024, 0.3352, 0.0588], ["N", 0.0, 0.5, 0.0727], ["N", 0.1667, 0.8333, 0.0727], ["N", 0.0, 0.0, 0.0727], ["N", 0.1667, 0.3333, 0.0727], ["N", 0.3333, 0.6667, 0.0727], ["N", 0.3333, 0.1667, 0.0727], ["N", 0.5, 0.5, 0.0727], ["N", 0.6667, 0.8333, 0.0727], ["N", 0.5, 0.0, 0.0727], ["N", 0.6667, 0.3333, 0.0727], ["N", 0.8333, 0.6667, 0.0727], ["N", 0.8333, 0.1667, 0.0727], ["Ga", 0.0, 0.5, 0.1167], ["Ga", 0.1667, 0.8333, 0.1167], ["Ga", 0.0, 0.0, 0.1167], ["Ga", 0.1667, 0.3333, 0.1167], ["Ga", 0.3333, 0.6667, 0.1167], ["Ga", 0.3333, 0.1667, 0.1167], ["Ga", 0.5, 0.5, 0.1167], ["Ga", 0.6667, 0.8333, 0.1167], ["Ga", 0.5, 0.0, 0.1167], ["Ga", 0.6667, 0.3333, 0.1167], ["Ga", 0.8333, 0.6667, 0.1167], ["Ga", 0.8333, 0.1667, 0.1167], ["N", 0.1667, 0.6667, 0.1311], ["N", 0.3333, 1.0, 0.1311], ["N", 0.1667, 0.1667, 0.1311], ["N", 0.3333, 0.5, 0.1311], ["N", 0.5, 0.8333, 0.1311], ["N", 0.5, 0.3333, 0.1311], ["N", 0.6667, 0.6667, 0.1311], ["N", 0.8333, 1.0, 0.1311], ["N", 0.6667, 0.1667, 0.1311], ["N", 0.8333, 0.5, 0.1311], ["N", 0.0, 0.8333, 0.1311], ["N", 1.0, 0.3333, 0.1311], ["Ga", 0.1667, 0.6667, 0.175], ["Ga", 0.3333, 1.0, 0.175], ["Ga", 0.1667, 0.1667, 0.175], ["Ga", 0.3333, 0.5, 0.175], ["Ga", 0.5, 0.8333, 0.175], ["Ga", 0.5, 0.3333, 0.175], ["Ga", 0.6667, 0.6667, 0.175], ["Ga", 0.8333, 1.0, 0.175], ["Ga", 0.6667, 0.1667, 0.175], ["Ga", 0.8333, 0.5, 0.175], ["Ga", 0.0, 0.8333, 0.175], ["Ga", 1.0, 0.3333, 0.175], ["N", 0.0, 0.5, 0.1894], ["N", 0.1667, 0.8333, 0.1894], ["N", 0.0, 0.0, 0.1894], ["N", 0.1667, 0.3333, 0.1894], ["N", 0.3333, 0.6667, 0.1894], ["N", 0.3333, 0.1667, 0.1894], ["N", 0.5, 0.5, 0.1894], ["N", 0.6667, 0.8333, 0.1894], ["N", 0.5, 0.0, 0.1894], ["N", 0.6667, 0.3333, 0.1894], ["N", 0.8333, 0.6667, 0.1894], ["N", 0.8333, 0.1667, 0.1894], ["Ga", 0.0, 0.5, 0.2334], ["Ga", 0.1667, 0.8333, 0.2334], ["Ga", 0.0, 0.0, 0.2334], ["Ga", 0.1667, 0.3333, 0.2334], ["Ga", 0.3333, 0.6667, 0.2334], ["Ga", 0.3333, 0.1667, 0.2334], ["Ga", 0.5, 0.5, 0.2334], ["Ga", 0.6667, 0.8333, 0.2334], ["Ga", 0.5, 0.0, 0.2334], ["Ga", 0.6667, 0.3333, 0.2334], ["Ga", 0.8333, 0.6667, 0.2334], ["Ga", 0.8333, 0.1667, 0.2334], ["N", 0.1667, 0.6667, 0.2478], ["N", 0.3333, 1.0, 0.2478], ["N", 0.1667, 0.1667, 0.2478], ["N", 0.3333, 0.5, 0.2478], ["N", 0.5, 0.8333, 0.2478], ["N", 0.5, 0.3333, 0.2478], ["N", 0.6667, 0.6667, 0.2478], ["N", 0.8333, 1.0, 0.2478], ["N", 0.6667, 0.1667, 0.2478], ["N", 0.8333, 0.5, 0.2478], ["N", 0.0, 0.8333, 0.2478], ["N", 1.0, 0.3333, 0.2478], ["H", 0.3333, 1.0, 0.2707], ["H", 0.1667, 0.1667, 0.2707], ["H", 0.3333, 0.5, 0.2707], ["H", 0.5, 0.8333, 0.2707], ["H", 0.6667, 0.6667, 0.2707], ["H", 0.6667, 0.1667, 0.2707], ["H", 0.8333, 0.5, 0.2707], ["H", 0.0, 0.8333, 0.2707], ["H", 1.0, 0.3333, 0.2707], ["O", 0.6565, 0.1163, 0.9066], ["Zr", 0.5121, 0.1569, 0.9321], ["Zr", 0.7127, 0.7038, 0.9296], ["O", 0.8216, 0.1415, 0.6714], ["Zr", 0.8451, 0.4904, 0.9336], ["O", 0.9968, 0.4787, 0.9592], ["O", 0.3783, 0.1679, 0.9589], ["Zr", 0.4326, 0.444, 0.8159], ["O", 0.6385, 0.8026, 0.6744], ["O", 0.468, 0.2964, 0.7256], ["O", 0.6246, 0.4701, 0.8298], ["O", 0.1448, 0.5013, 0.7809], ["Al", 0.3144, 0.6833, 0.8324], ["N", 0.327, 0.6897, 0.9555], ["Zr", 0.1939, 0.3636, 0.8598], ["N", 0.4466, 0.4818, 0.6745], ["O", 0.9445, 0.8004, 0.7321], ["Zr", 0.9684, 0.4506, 0.807], ["O", 0.3696, 0.7083, 0.8986], ["O", 0.3253, 0.6858, 0.6738], ["O", 0.9832, 0.2275, 0.854], ["O", 0.1956, 0.3732, 0.9581], ["Zr", 0.9644, 0.025, 0.8775], ["Zr", 0.357, 0.5556, 0.9312], ["O", 0.6476, 0.9996, 0.7881], ["N", 0.6872, 0.17, 0.7219], ["Zr", 0.6742, 0.9899, 0.7024], ["Zr", 0.9743, 0.9834, 0.7539], ["O", 0.734, 0.5357, 0.7177], ["O", 0.386, 0.3327, 0.7766], ["N", 0.7992, 0.8636, 0.7881], ["Zr", 0.0142, 0.3203, 0.9327], ["O", 0.3889, 0.5784, 0.8444], ["O", 0.2167, 0.35, 0.8139], ["O", 0.6546, 0.8447, 0.9105], ["O", 0.1593, 0.7167, 0.7325], ["Zr", 0.4464, 0.6318, 0.6996], ["O", 0.1119, 0.9284, 0.8733], ["O", 0.2345, 0.7891, 0.8222], ["O", 0.3402, 0.4645, 0.7301], ["O", 0.1739, 0.8364, 0.6702], ["Al", 0.0118, 0.5134, 0.8749], ["O", 0.5476, 0.0162, 0.959], ["O", 0.7617, 0.9943, 0.8572], ["O", 0.862, 0.2402, 0.8026], ["O", 0.1826, 0.1603, 0.7364], ["O", 0.3549, 0.0255, 0.7216], ["Zr", 0.5728, 0.4927, 0.7485], ["Zr", 0.8534, 0.0523, 0.8135], ["O", 0.1331, 0.3145, 0.6739], ["Zr", 0.3342, 0.1133, 0.7611], ["O", 0.1818, 0.4332, 0.9025], ["N", 0.3254, 0.0674, 0.8339], ["Zr", 0.5532, 0.7678, 0.8715], ["Zr", 0.8109, 0.7814, 0.6983], ["O", 0.5151, 0.2768, 0.8959], ["O", 0.6251, 0.1473, 0.842], ["O", 0.4636, 0.8485, 0.8456], ["Zr", 0.1761, 0.3338, 0.7666], ["Zr", 0.9548, 0.3181, 0.6966], ["O", 0.1691, 0.8281, 0.9571], ["Zr", 0.2962, 0.8375, 0.7], ["Al", 0.8175, 0.4912, 0.6858], ["N", 0.9045, 0.3807, 0.9039], ["Zr", 0.7672, 0.6833, 0.8141], ["O", 0.5503, 0.6101, 0.7874], ["Zr", 0.7178, 0.0154, 0.9362], ["Zr", 0.124, 0.9035, 0.8249], ["O", 0.0237, 0.6587, 0.7879], ["Zr", 0.2922, 0.2988, 0.6977], ["Zr", 0.5271, 0.1844, 0.6984], ["O", 0.1402, 0.5363, 0.8468], ["O", 0.6663, 0.3409, 0.6701], ["O", 0.0407, 0.3084, 0.7333], ["O", 0.751, 0.5809, 0.7739], ["N", 0.7804, 0.5802, 0.9002], ["O", 0.8738, 0.4196, 0.8482], ["O", 0.9324, 0.7198, 0.8424], ["O", 0.948, 0.4575, 0.6653], ["O", 0.4028, 0.7324, 0.7918], ["Zr", 0.785, 0.2051, 0.8695], ["O", 0.354, 0.9439, 0.7761], ["O", 0.5362, 0.1917, 0.7804], ["Zr", 0.2325, 0.7327, 0.7748], ["O", 0.0116, 0.1456, 0.781], ["O", 0.8261, 0.6473, 0.9593], ["O", 0.9157, 0.4682, 0.7161], ["O", 0.0664, 0.6732, 0.8964], ["O", 0.864, 0.1766, 0.9631], ["O", 0.8341, 0.6444, 0.6683], ["Zr", 0.6032, 0.8087, 0.7677], ["Zr", 0.7104, 0.2019, 0.7683], ["N", 0.7995, 0.9514, 0.7282], ["O", 0.8364, 0.4105, 0.7715], ["O", 0.9373, 0.9318, 0.6716], ["O", 0.4954, 0.0027, 0.6736], ["O", 0.5301, 0.5817, 0.9009], ["O", 0.611, 0.6779, 0.7301], ["O", 0.5228, 0.5643, 0.9581], ["O", 0.3538, 0.9957, 0.9069], ["O", 0.6811, 0.3349, 0.9563], ["O", 0.3483, 0.182, 0.6719], ["Al", 0.9564, 0.7479, 0.8835], ["O", 0.4862, 0.8304, 0.7248], ["Zr", 0.3113, 0.123, 0.876], ["Zr", 0.9168, 0.6016, 0.7469], ["Zr", 0.5994, 0.4712, 0.8753], ["O", 0.1627, 0.1815, 0.8848], ["O", 0.8933, 0.8482, 0.9038], ["O", 0.9885, 0.9937, 0.833], ["O", 0.7405, 0.864, 0.9625], ["Zr", 0.2605, 0.7904, 0.9235], ["O", 0.9045, 0.1249, 0.9106], ["Zr", 0.4637, 0.0022, 0.8184], ["O", 0.1353, 0.9756, 0.7811], ["O", 0.6717, 0.7011, 0.8509], ["O", 0.3809, 0.3469, 0.8584]]}, "definitions": "The barrier for holes is the channel's valence edge less the insulator's, and that for electrons is the insulator's conduction edge less the channel's. By our own rule, the glass's valence edge passes over one filled level for every 20 anions, which in oxides usually puts it 0.2 to 0.7 eV under the highest, and with nitrogen can put it further. Its conduction edge passes over up to as many empty levels that are spread over fewer than ten atoms.", "run_times": ["r²SCAN and HSE06 on the channel's crystal (4 atoms): 11 s on 16 vCPUs (Intel Xeon).", "melt, quench and vibrations of the glass with PET-MAD, 6 runs (103 atoms): 1,138 to 2,050 s each on 4 vCPUs (AMD EPYC, Intel Xeon).", "r²SCAN relaxation of the glass in the DFT code, 6 runs (103 atoms): 181 to 484 s each on 16 vCPUs (AMD EPYC, Intel Xeon).", "levels of the glass in the DFT code, once with HSE06 and twice with dielectric-dependent PBE0, 6 runs (103 atoms): 314 to 489 s each on 16 vCPUs (Intel Xeon).", "melt and quench of the insulator on the channel with PET-MAD, 10 runs (285 atoms): 748 to 1,606 s each on 16 vCPUs (AMD EPYC, Intel Xeon).", "r²SCAN relaxation of the stack in the DFT code, 10 runs (375 atoms): 506 to 958 s each on 16 vCPUs (Intel Xeon)."]}